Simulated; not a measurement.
{"formula": "CsPb(BF4)3", "space_group": "Cm", "property": "relaxed structure and formation energy", "method": {"name": "r²SCAN", "program": "dft", "known_error": "On oxides and halides in our tests, it missed measured formation enthalpies by 0.07 eV per atom and volumes by 1% on average. Its competing phases and elements may have used any of our builds. Put on one zero, their energies agreed within 0.13 meV per atom in nine of ten, but about one magnetic run in fifty ended in another state."}, "notes": ["DFT took every step of the relaxation. No distortion of lower symmetry was looked for, except any that an order of spins or orbitals brings, so the crystal may be unstable against one.", "The values with spin–orbit coupling rest on a further run, with no atom moved. All the others leave it out. In our tests on four compounds of Pb, formation energies lay 0.12 eV per atom below measured enthalpies on average without the coupling, and 0.03 below with it.", "The hull is built from a list of measured and predicted phases of these elements, in the same method. Most of those were relaxed by a learned potential and then loosely by DFT, which in a few left the potential's cell as it was.", "Without spin–orbit coupling, which lowers free atoms of Tl, Pb, Bi and Po, the cohesive energy is too high.", "A label such as B1 counts that element's sites, in the structure's order.", "The formation energy is relative to bcc Cs, fcc Pb, α-rhombohedral B and F₂ molecules.", "Without spin–orbit coupling, the gap in r²SCAN of a halide of Tl or Pb is typically about 10% too narrow.", "With spin–orbit coupling a gap in r²SCAN is usually too narrow, so it needn't be nearer the real one than the gap without."], "caution": "Some of these results are doubtful; see the notes after them.", "values": {"formation_energy_eV_per_atom": -3.074, "energy_above_hull_meV_per_atom": 11, "cohesive_energy_eV_per_atom": 4.99, "band_gap_eV": 7.57, "gap_is_direct": true, "least_direct_gap_eV": 7.57, "density_g_per_cm3": 3.7, "volume_Å3_per_atom": 15.85, "magnetic_order": "none", "formation_energy_with_spin_orbit_eV_per_atom": -3.049, "band_gap_with_spin_orbit_eV": 6.26, "least_direct_gap_with_spin_orbit_eV": 6.26, "dimensions_of_bonding": 3, "is_polar": true, "nearest_neighbours_Å": {"B–F": 1.36, "Pb–F": 2.52, "Cs–F": 3.04}, "neighbours": {"Cs": "11 F at 3.04 to 3.64 Å [4 more F at 4.05 to 4.08 Å]", "Pb": "11 F at 2.52 to 2.79 Å", "B1 and B2": "4 F at 1.36 to 1.42 Å", "F1": "1 B at 1.36 Å and 1 Cs at 3.04 Å", "F2": "1 B at 1.41 Å and 1 Pb at 2.52 Å (B–F–Pb 147°)", "F3, F4, F5 and F7": "1 B at 1.40 to 1.42 Å, 1 Pb at 2.60 to 2.79 Å (B–F–Pb 98 to 106°) and 1 Cs at 3.31 to 3.64 Å", "F6": "1 B at 1.41 Å, 1 Pb at 2.71 Å (B–F–Pb 102°) and 1 Cs at 3.21 Å"}, "shortest_distances_of_other_pairs_Å": {"Cs–B": 3.85}, "lowest_mixture_of_other_formulas": [{"formula": "Pb(BF4)2", "space_group": "C2", "share_of_atoms": 0.647, "formation_energy_eV_per_atom": -2.989, "structure_is_from": "our own calculations"}, {"formula": "CsBF4", "space_group": "Pnma", "share_of_atoms": 0.353, "formation_energy_eV_per_atom": -3.261, "structure_is_from": "the Materials Project"}], "energy_above_that_mixture_meV_per_atom": 11}, "structure": {"cell": {"a": 9.027, "b": 9.438, "c": 6.502, "beta": 76.68}, "sites": [["Cs", "2a", 0.048, 0, -0.2038], ["Pb", "2a", 0.5925, 0, 0.4254], ["B", "2a", 0.4499, 0, 0.9214], ["B", "4b", 0.3797, 0.2794, 0.4072], ["F", "2a", 0.3021, 0, 1.0329], ["F", "2a", 0.5542, 0, 0.053], ["F", "4b", -0.0196, 0.3799, 0.7869], ["F", "4b", 0.0363, 0.2114, 0.3947], ["F", "4b", 0.3396, 0.1361, 0.4268], ["F", "4b", 0.2981, 0.3534, 0.5854], ["F", "4b", 0.3433, 0.3396, 0.228]], "relaxed_in": "r²SCAN", "before_relaxation": {"source": "a calculated one from the Materials Project", "space_group": "Cm", "cell": {"a": 9.351, "b": 10.127, "c": 6.865, "beta": 91.22}, "sites": [["Cs", "2a", 0, 0, 0], ["Pb", "2a", 0.43, 0, 0.4744], ["B", "2a", 0.4703, 0, 0.9214], ["B", "4b", 0.2366, 0.2646, 0.389], ["F", "2a", 0.3197, 0, 0.8903], ["F", "2a", 0.5061, 0, 0.1234], ["F", "4b", 0.0281, 0.3868, 0.8305], ["F", "4b", 0.0913, 0.3052, 0.4075], ["F", "4b", 0.2365, 0.1403, 0.2851], ["F", "4b", 0.2981, 0.2391, 0.5751], ["F", "4b", 0.3135, 0.3582, 0.287]]}}, "notes_on_the_results": {"notes": ["The crystal's relaxation moved far from the starting structure.", "Through its 11 F, Pb shares edges with 5 B, and a corner with 1 B. Through its 4 F, B1 shares an edge with 1 Pb, and a corner with 1 Pb. Through its 4 F, B2 shares edges with 2 Pb. That count leaves out Cs.", "Started from a learned potential's guess instead, DFT relaxes the crystal into another form, which isn't clearly lower.", "Another structure of this formula, one from the Materials Project in space group Cm too but with its atoms arranged differently, lies 7 meV per atom above the crystal.", "No moments survive from a start with parallel spins.", "The band gap is direct, at the zone-boundary point k = (1, 0, 0.5). Here k is in the reciprocal axes of the conventional cell."]}, "run_times": {"relaxation_and_ground_state": ["The learned potential PET-MAD, first guess at the structure, which DFT may not use (17 atoms): 18 s on 4 vCPUs (AMD EPYC).", "r²SCAN single point, 3 runs (17 atoms): from 14 s (24 k-points) to 21 s (32 k-points, spin-polarised) on 4 vCPUs (Intel Xeon), summing to 55 s.", "r²SCAN relaxation, 5 runs (17 atoms): from 8 s (40 k-points, 7 steps) to 39 s (36 k-points, 16 steps) on 16 vCPUs, summing to 1.8 min.", "r²SCAN relaxation (17 atoms, 24 k-points, 2 steps): 18 s on 4 vCPUs (Intel Xeon).", "r²SCAN single point with band energies, 2 runs (17 atoms, 40 k-points): 25 s (bands at 108 k-points) and 26 s (bands at 69 k-points) on 16 vCPUs (Intel Xeon).", "r²SCAN+SOC single point with band energies, 2 runs (17 atoms, 24 k-points): 10 s (with a search for the band edges over many further k-points) and 22 s (bands at 11 k-points) on 16 vCPUs.", "Together these used 56 vCPU-minutes."]}}